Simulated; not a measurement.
{"formula": "Na2AsH", "space_group": "I4mm", "property": "relaxed structure and formation energy", "method": {"name": "r²SCAN", "program": "dft", "known_error": "On compounds other than oxides and halides in our tests, it missed measured formation enthalpies by 0.06 eV per atom and volumes by 1.6% on average. Its competing phases and elements may have used any of our builds. Put on one zero, their energies agreed within 0.13 meV per atom in nine of ten, but about one magnetic run in fifty ended in another state."}, "notes": ["A learned potential took the relaxation's first steps, and DFT finished it. No distortion of lower symmetry was looked for, except any that an order of spins or orbitals brings, so the crystal may be unstable against one.", "The hull is built from a list of measured and predicted phases of these elements, in the same method. Most of those were relaxed by a learned potential and then loosely by DFT, which in a few left the potential's cell as it was.", "The formation energy leaves out zero-point energy, which matters with so much hydrogen.", "The formation energy is relative to bcc Na, black As (not its usual form) and H₂ molecules.", "The gap in r²SCAN is typically 20 to 30% too narrow, by our tests."], "values": {"formation_energy_eV_per_atom": -0.443, "energy_above_hull_meV_per_atom": 0, "cohesive_energy_eV_per_atom": 2.28, "band_gap_eV": 1.49, "gap_is_direct": true, "least_direct_gap_eV": 1.49, "density_g_per_cm3": 2.34, "volume_Å3_per_atom": 21.62, "magnetic_order": "none", "dimensions_of_bonding": 3, "is_polar": true, "nearest_neighbours_Å": {"As–H": 1.54, "Na–H": 2.57}, "neighbours": {"Na": "2 H at 2.57 Å (173° apart) and 4 As (2 at 3.02 and 2 at 3.07 Å)", "As": "1 H at 1.54 Å and 8 Na (4 at 3.02 and 4 at 3.07 Å)", "H": "1 As at 1.54 Å and 4 Na at 2.57 Å"}, "shortest_distances_of_other_pairs_Å": {"Na–Na": 3.29}, "lowest_mixture_of_other_formulas": [{"formula": "Na3As", "space_group": "P6_3/mmc", "share_of_atoms": 0.429, "formation_energy_eV_per_atom": -0.551, "structure_is_from": "the Materials Project"}, {"formula": "Na5As4", "space_group": "C2/m", "share_of_atoms": 0.321, "formation_energy_eV_per_atom": -0.527, "structure_is_from": "the Materials Project"}, {"formula": "H2", "share_of_atoms": 0.25}], "energy_above_that_mixture_meV_per_atom": -37}, "structure": {"cell": {"a": 5.13, "c": 6.574}, "sites": [["Na", "4b", 0, 0.5, 0], ["As", "2a", 0, 0, 0.2426], ["H", "2a", 0, 0, 0.4764]], "relaxed_in": "r²SCAN", "before_relaxation": {"source": "a calculated one from the Alexandria database", "space_group": "I4mm", "cell": {"a": 5.182, "c": 6.592}, "sites": [["Na", "4b", 0, 0.5, 0], ["As", "2a", 0, 0, 0.2406], ["H", "2a", 0, 0, 0.4775]]}}, "notes_on_the_results": {"notes": ["Another structure of this formula, one from Alexandria in space group Cmcm, lies 1 meV per atom below the crystal, which counts as a tie, and has nearly the same volume.", "No moments survive from a start with parallel spins.", "The band gap is direct, at Γ."]}, "run_times": {"relaxation_and_ground_state": ["The learned potential PET-MAD, first guess at the structure, which DFT may not use (4 atoms): 11 s on 4 vCPUs (AMD EPYC).", "r²SCAN single point, 2 runs (4 atoms): 5 s (5×5×5 k-mesh, spin-polarised) and 6 s (432 k-points) on 4 vCPUs.", "r²SCAN relaxation (4 atoms, 5×5×5 k-mesh, 5 steps): 6 s on 4 vCPUs (Intel Xeon).", "r²SCAN single point with band energies, 2 runs (4 atoms, 5×5×5 k-mesh): 4 s (bands at 3 k-points) and 6 s (bands at 66 k-points) on 4 vCPUs (Intel Xeon).", "Together these used 2.5 vCPU-minutes."]}}